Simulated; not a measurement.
{"title": "HF adding across the Sn–O back bond of (*O)₂SnF₂, with H₂O as the proton's relay, on α-cristobalite SiO₂(101) with 4.9 single silanols per nm² (after 1 HF)", "sort": "addition across a back bond", "process": "chemical etching, by neutral molecules or atoms in a vacuum, with no ions, light or solvent", "equation": "(*O)₂SnF₂ + HF(g) + H₂O(g) → (*O)SnF₃···*OH + H₂O(g)", "notation": "A star marks an atom that is bound to the rest of the solid, a dot a dangling bond, and (g) one molecule or atom in the gas.", "surface": "α-cristobalite SiO₂(101) with 4.9 single silanols per nm². Sn took the place of the reacting Si atom. On the reacting Sn atom, F took the place of OH. The surface had already been through (*O)₃SnF + HF(g) → (*O)₂SnF₂···*OH. Each earlier step gave the lowest such product that a search found, whatever its barrier. The reacting atom also has a dative bond to *OH, which the step's equation leaves out.", "molecules": ["HF, hydrogen fluoride", "H₂O, water"], "series": [{"series": "A molecule breaks one of a surface atom's bonds (the etchant: HF; the surface: α-cristobalite SiO₂(101) with 4.9 single silanols per nm²; the site: 1; the bond: to *O (a back bond); the atom's end groups: F₂; the atom's bonds to the solid: 2; the earlier steps: 1 × HF; the reacting element: Sn)", "what_changes": "the proton's relay", "here": "H₂O"}, {"series": "A molecule breaks one of a surface atom's bonds (the etchant: HF; the proton's relay: H₂O; the surface: α-cristobalite SiO₂(101) with 4.9 single silanols per nm²; the site: 1; the bond: to *O (a back bond); the atom's end groups: F₂; the atom's bonds to the solid: 2; the earlier steps: 1 × HF)", "what_changes": "the reacting element", "here": "Sn"}, {"series": "A molecule breaks one of a surface atom's bonds (the etchant: HF; the proton's relay: H₂O; the surface: α-cristobalite SiO₂(101) with 4.9 single silanols per nm²; the site: 1; the atom's end groups at first: F; the reacting element: Sn; the kind of bond: one to the solid; the earlier steps' gas: HF)", "what_changes": "the number of earlier steps on that atom", "here": "1, (*O)₂SnF₂, bond to *O (a back bond)"}], "method": {"slab": "The slab was cut from the bulk crystal, with two sheets of tetrahedra. Its lowest layers are held at the bulk's places, and their cut bonds are capped with H. Its top was annealed with the learned potential PET-MAD-S 1.6, and r²SCAN+rVV10 then chose among several forms. For this record DFT relaxed all but the 40 held atoms of the slab's 113 (SnSi₃₁H₁₆O₆₃F₂), in a periodic cell of 12.86 by 12.86 Å at 99° (1.63 nm²) that is 25 Å high. The cell's sides and the held atoms' places were set beforehand, with our DFT code, another plane-wave PAW code.", "dft": "Plane-wave PAW DFT in VASP 6.6.1, with a cutoff of 500 eV, the Γ point alone, Gaussian smearing of 0.01 eV and a dipole correction. Each gas is one molecule in a box, at the same cutoff. The PAW datasets are VASP's F_GW_new, H_GW, O_GW_new, Si and Sn_d, whose projectors are applied in real space on slabs. Structures were converged on r²SCAN+rVV10's own forces, to 0.03 eV/Å unless a doubt says otherwise, by our optimiser, in which a learned potential only chooses the next point. Each energy is then a single point from a fresh start, with its total moment held at a whole number. Where a closed shell on a slab had orbitals that polarise easily, or a narrow gap, a start with opposed moments was tried too, and a triplet if that won, if the gap was narrow or, in r²SCAN+rVV10, if one atom had filled and empty levels close together. A molecule with a small gap was tried at other total moments. Other methods began from r²SCAN+rVV10's moments, and on a slab kept an open shell's total. The lowest state is given, and that search can miss a lower one. The values in HSE06-D3(BJ), rev-vdW-DF2 and RPBE are such single points on r²SCAN+rVV10's structures, and not those methods' own minima or saddles. RPBE has no dispersion term, so can put a state that dispersion binds, as it does a large adsorbed molecule, far too high. Short launches in RPBE start each run, seed its spins, and print the charges of r²SCAN+rVV10's orbitals, which they then hold still. Their energies and forces, of which VASP can warn, aren't used. HSE06's exact exchange is on VASP's coarser grid (PRECFOCK = Fast), which by an estimate puts about 1% of such cases off by 0.02 to 0.05 eV, or over 10% of a small value.", "search": "Paths were searched with the potential PET-MAD (PET-MAD-S 1.6, learned from r²SCAN without spin), with D3(BJ) added. From 2 choices of reacting atoms it relaxed 179 poses with the bonds half made, tried to climb from 26 of them to saddles, and drove the bonds from 16 other starts, and found 24 paths, repeats included. 5 of the lowest paths were then tried in DFT. The record gives one that runs downhill from the gas if there is one, and otherwise the lowest, preferring those without side reactions. Each saddle has a negative curvature in DFT, and was followed down on both sides. A lower path, or another reaction altogether, may exist. Any barrier between the gas and the path's start wasn't searched for in DFT. Beside those counts, a second search from 40 new starts, with another learned potential, offered DFT two further paths. The lowest product was also sought by a second search, from new starts. Adsorbed forms were then sought again, by 234 relaxations on PET-MAD, this time also keeping those in which a proton passes to a base. DFT relaxed 2 of the new forms, which gave the adsorbed complex.", "zero_point_terms": "They are harmonic, from the vibrations of 13 atoms at and around the reacting bonds, with all the others held. DFT's are from central differences of 0.03 Å, which soften the turning of an X–H, so that a free H₂'s or HF's reads up to about 200i cm⁻¹. "}, "known_errors": ["Where 17 saddles from the same search were set against experiments, mostly for small molecules on silicon and metals, r²SCAN+rVV10's energy from the gas was off by 0.38 eV on average (70% of their mean size), and too low in 16. Against seven measured activation energies of eliminations from silanes, halodisilanes and germanes in the gas, r²SCAN+rVV10 with zero-point terms was off by 0.18 eV on average (8%), and missed our mark on the changes between like reactions (0.28 eV off, or about 100% of their mean size). On those molecules ωB97M-V (7%) and CCSD(T) (5%) met our marks. The highest step of one atom's removal didn't predict the measured activation energies of eight whole etches of Si and SiO₂, and missed our mark. Three of those, all by halogens or their atoms, had a stage for which no path to a stable product was found, and the other five were off by 0.8 eV on average (about 80%). These checks, and any counts of repeated searches, are from calculations in our DFT code, another code. The quickest 26 of 28 steps that were searched afresh in both codes had the same sort of outcome, though in one a search found only a part of the path. Their r²SCAN+rVV10 barriers and other energies differed by a mean 0.018 eV (under 2%), and by at most 0.05 eV but for two reaction energies (0.13 and 0.28 eV), whose searches probably found different products. The other 2 weren't compared.", "In a random 44 steps with a whole barrier, a harder search from another seed moved that by a mean 0.04 eV (3%), and lowered no highest saddle by over 0.05 eV, but in two it found only a barrier 0.3 or 0.5 eV (5 or 48%) higher. Of eight with a partial or stray path, it lowered one by 1.05 eV (75% of those barriers' mean). Of 11 with no barrier, it gave a saddle in one. ", "Energies are electronic ones, extrapolated to no smearing, with no zero-point, thermal or entropy terms and no spin–orbit coupling. They hold for this slab and coverage, and the slab's size wasn't varied for this case.", "A lower adsorbed form may still lie nearby. ", "A surface that earlier steps prepared may not be in its lowest form. "], "doubts": ["Some of these results are doubtful; see the notes after them."], "reacting_bonds": {"mechanism_searched": "The reacting Sn atom gains F, and its O gains H. The proton goes by way of H₂O, which takes it and gives up one of its own. The learned potential found no product in which those two stay apart, so they may keep a dative bond (···).", "site_and_mechanism": "by a relay", "bonds_to_form": ["Sn81–F114", "O116–H115", "O78–H117"], "bonds_to_break": ["F114–H115", "O116–H117"], "bonds_free_to_break_or_stay": ["Sn81–O78"]}, "outcome": "One saddle was found on the path. The step's largest rise is from the adsorbed complex to the products apart. The path's end is barely a minimum, and would hardly last.", "values": [{"quantity": "barrier, for a later part of the step", "definition": "The energy of the saddle less that of the adsorbed complex. Each method takes its own largest such value, among the sound states that it calculated, so in RPBE it's from the path's start to the saddle.", "eV": {"r²SCAN+rVV10": 0.41, "HSE06-D3(BJ)": 0.51, "rev-vdW-DF2": 0.46, "RPBE": 0.59}, "agreement": "The slab's 3 methods with dispersion span 0.10 eV, or 24% of r²SCAN+rVV10's value.", "zero_point_term_to_add_eV": {"r²SCAN+rVV10": -0.06}}, {"quantity": "saddle's energy from the gas, for a later part of the step", "definition": "The energy of the saddle less that of the reactants apart. It's negative where the saddle lies below the gas's level.", "eV": {"r²SCAN+rVV10": -1.5, "HSE06-D3(BJ)": -1.12, "rev-vdW-DF2": -1.19, "RPBE": -0.25}, "agreement": "The slab's 3 methods with dispersion agree on the sign, and span 0.38 eV, or 25% of r²SCAN+rVV10's value. RPBE, without dispersion, has the same sign as r²SCAN+rVV10.", "zero_point_term_to_add_eV": {"r²SCAN+rVV10": 0.13}}, {"quantity": "reverse barrier, for a part of the step", "definition": "The energy of the saddle less that of the path's end.", "eV": {"r²SCAN+rVV10": 0.01, "HSE06-D3(BJ)": 0.03, "rev-vdW-DF2": 0.01, "RPBE": 0.05}, "agreement": "The slab's 3 methods with dispersion span 0.02 eV.", "zero_point_term_to_add_eV": {"r²SCAN+rVV10": -0.06}}, {"quantity": "largest rise", "definition": "Each method's own largest rise from one state to a later one, between the reactants and the products, among the states that it calculated. In r²SCAN+rVV10 it's from the adsorbed complex to the products apart.", "eV": {"r²SCAN+rVV10": 1.02, "HSE06-D3(BJ)": 0.92, "rev-vdW-DF2": 0.93, "RPBE": 0.59}, "agreement": "The slab's 3 methods with dispersion span 0.10 eV, or 10% of r²SCAN+rVV10's value.", "zero_point_term_to_add_eV": {"r²SCAN+rVV10": -0.1}}, {"quantity": "adsorption energy", "definition": "The energy of the adsorbed complex less that of the reactants apart. It's negative where the gas binds, before it reacts. Only places near the reacting sites were searched.", "eV": {"r²SCAN+rVV10": -1.91, "HSE06-D3(BJ)": -1.63, "rev-vdW-DF2": -1.65, "RPBE": -0.79}, "agreement": "The slab's 3 methods with dispersion agree on the sign, and span 0.28 eV, or 15% of r²SCAN+rVV10's value. RPBE, without dispersion, has the same sign as r²SCAN+rVV10.", "zero_point_term_to_add_eV": {"r²SCAN+rVV10": 0.2}}, {"quantity": "reaction energy", "definition": "The energy of the products apart less that of the reactants apart. It's negative where the step releases energy. The surface after was relaxed from this path's end, and may not be in its lowest form.", "eV": {"r²SCAN+rVV10": -0.89, "HSE06-D3(BJ)": -0.7, "rev-vdW-DF2": -0.72, "RPBE": -0.45}, "agreement": "The slab's 3 methods with dispersion agree on the sign, and span 0.19 eV, or 21% of r²SCAN+rVV10's value. RPBE, without dispersion, has the same sign as r²SCAN+rVV10.", "zero_point_term_to_add_eV": {"r²SCAN+rVV10": 0.1}}, {"quantity": "reaction energy before anything leaves", "definition": "The energy of the path's end less that of the reactants apart.", "eV": {"r²SCAN+rVV10": -1.51, "HSE06-D3(BJ)": -1.15, "rev-vdW-DF2": -1.2, "RPBE": -0.3}, "agreement": "The slab's 3 methods with dispersion agree on the sign, and span 0.36 eV, or 24% of r²SCAN+rVV10's value. RPBE, without dispersion, has the same sign as r²SCAN+rVV10.", "zero_point_term_to_add_eV": {"r²SCAN+rVV10": 0.19}}, {"quantity": "desorption energy of what leaves", "definition": "The energy of the products apart less that of the path's end. It includes the surface's relaxation afterwards, and no barrier to it was searched for.", "eV": {"r²SCAN+rVV10": 0.62, "HSE06-D3(BJ)": 0.45, "rev-vdW-DF2": 0.48, "RPBE": -0.15}, "agreement": "The slab's 3 methods with dispersion agree on the sign, and span 0.17 eV, or 27% of r²SCAN+rVV10's value. RPBE, without dispersion, has the opposite sign to r²SCAN+rVV10.", "zero_point_term_to_add_eV": {"r²SCAN+rVV10": -0.09}}], "notes": ["A separate search over sites and conformers found no product of this equation alone that lies more than 0.05 eV below this path's.", "No rate is given, since the barrier or the vibrations that were calculated don't support one."], "states": {"about": "All of these are r²SCAN+rVV10's, unless a key names another method. An atom's number is its place in the cell, and a bonded neighbour is any atom within about 1.3 times the sum of the covalent radii, which at a saddle can be a mere contact. Energies count from the surface before the step, with any arriving gas far away. An imaginary wavenumber is from DFT's curvature along a direction that the optimiser's model gave, so its size is roughly a lower limit. Stiff vibrations are the harmonic ones above 1300 cm⁻¹, of the atoms around the reacting bonds alone. A slab's gap and edges are those of the whole thin slab at its k-points, surface states and underside included, so they aren't the material's own. Where a molecule has no bound empty level, its LUMO is a state of its box. The dipole is the whole cell's, and is positive where its positive end is on top. Bader's charges are from VASP's smooth valence density, in basins that critic2 found, and in tests lay up to 0.23 e from those of our DFT code (about 6% of Si's, and 10% of H's). ", "in_order": [{"state": "the surface before the step", "is": "a minimum", "lengths_Å": {"Sn81–O78": 1.94}, "stiff_vibrations_per_cm": [3648], "bonded_neighbours_Å": {"O78": "Si54 1.62, Sn81 1.94", "Sn81": "F112 1.93, F111 1.97, O57 1.93, O78 1.94, O85 2.19"}, "bader_charges_e": {"O78": -1.45, "Sn81": 2.63}, "gap_eV": {"r²SCAN+rVV10": 4.83, "HSE06-D3(BJ)": 6.07}, "band_edges_from_the_vacuum_eV": {"r²SCAN+rVV10": {"highest_filled": -8.36, "lowest_empty": -3.53}, "HSE06-D3(BJ)": {"highest_filled": -9.27, "lowest_empty": -3.2}}, "dipole_e_Å": -0.27, "angles_deg": {"Sn81–O78–Si54": 131}}, {"state": "the first arriving gas", "is": "a molecule of HF", "lengths_Å": {"F114–H115": 0.92}, "stiff_vibrations_per_cm": [4055], "bonded_neighbours_Å": {"F114": "H115 0.92", "H115": "F114 0.92"}, "bader_charges_e": {"F114": -0.77, "H115": 0.77}, "homo_lumo_gap_eV": {"r²SCAN+rVV10": 9.72, "HSE06-D3(BJ)": 10.73}}, {"state": "the second arriving gas", "is": "a molecule of H₂O", "lengths_Å": {"O116–H117": 0.96}, "stiff_vibrations_per_cm": [1629, 3778, 3882], "bonded_neighbours_Å": {"O116": "H117 0.96, H118 0.96", "H117": "O116 0.96"}, "bader_charges_e": {"O116": -1.25, "H117": 0.62}, "homo_lumo_gap_eV": {"r²SCAN+rVV10": 7.19, "HSE06-D3(BJ)": 7.95}}, {"state": "the adsorbed complex", "is": "a minimum off the path, the lowest that was found with the gas whole, which may lie at another site", "energy_eV": -1.91, "lengths_Å": {"O116–H115": 3.46, "F114–H115": 0.97, "O116–H117": 0.97, "O116–Sn81": 2.18, "H115–F112": 1.47}, "stiff_vibrations_per_cm": [1436, 1602, 2912, 3060, 3165, 3747], "bonded_neighbours_Å": {"Sn81": "O78 1.95, O57 1.97, O85 2.16, O116 2.18, F111 1.99, F112 2.00", "F112": "Sn81 2.00", "F114": "H115 0.97", "H115": "F114 0.97", "O116": "H117 0.97, H118 1.00, Sn81 2.18", "H117": "O116 0.97"}, "bader_charges_e": {"Sn81": 2.69, "F112": -0.74, "F114": -0.81, "H115": 0.8, "O116": -1.31, "H117": 0.69, "sum over the atoms from the gas": 0.07}, "gap_eV": {"r²SCAN+rVV10": 5.58, "HSE06-D3(BJ)": 6.75}, "dipole_e_Å": -0.1, "other_bonds_since_the_reactants": "Sn81–O116 formed"}, {"state": "the path's start", "is": "a minimum", "energy_eV": -1.88, "lengths_Å": {"Sn81–F114": 2.05, "O116–H115": 1.09, "O78–H117": 3.27, "F114–H115": 1.26, "O116–H117": 0.97, "Sn81–O78": 1.98}, "stiff_vibrations_per_cm": [1331, 1635, 1741, 1879, 2855, 3544, 3647], "bonded_neighbours_Å": {"O78": "Si54 1.61, Sn81 1.98", "Sn81": "F112 1.96, F111 1.98, F114 2.05, O57 1.97, O78 1.98, O85 2.21", "F114": "H115 1.26, Sn81 2.05", "H115": "O116 1.09, F114 1.26", "O116": "H117 0.97, H118 1.02, H115 1.09", "H117": "O116 0.97"}, "bader_charges_e": {"O78": -1.48, "Sn81": 2.71, "F114": -0.75, "H115": 0.71, "O116": -1.29, "H117": 0.67, "sum over the atoms from the gas": 0.05}, "gap_eV": {"r²SCAN+rVV10": 5.77, "HSE06-D3(BJ)": 6.93}, "dipole_e_Å": -0.07}, {"state": "the saddle", "is": "a saddle", "energy_eV": -1.5, "lengths_Å": {"Sn81–F114": 1.97, "O116–H115": 0.99, "O78–H117": 1.21, "F114–H115": 1.58, "O116–H117": 1.22, "Sn81–O78": 2.13}, "angles_deg": {"H115–F114–Sn81": 111, "O78–Sn81–F114": 85, "F114–H115–O116": 141, "H117–O116–H115": 99, "O116–H117–O78": 166, "Sn81–O78–H117": 100}, "imaginary_wavenumber_per_cm": 227, "stiff_vibrations_per_cm": [1310, 1568, 1748, 3292, 3616, 3638], "bonded_neighbours_Å": {"O78": "H117 1.21, Si54 1.66, Sn81 2.13", "Sn81": "O57 1.95, O78 2.13, O85 2.22, F112 1.95, F111 1.97, F114 1.97", "F114": "Sn81 1.97", "H115": "O116 0.99", "O116": "H118 0.97, H115 0.99, H117 1.22", "H117": "O78 1.21, O116 1.22"}, "bader_charges_e": {"O78": -1.47, "Sn81": 2.7, "F114": -0.73, "H115": 0.71, "O116": -1.28, "H117": 0.66}, "gap_eV": {"r²SCAN+rVV10": 5.53, "HSE06-D3(BJ)": 6.73}, "dipole_e_Å": -0.25}, {"state": "the path's end", "is": "a minimum", "energy_eV": -1.51, "lengths_Å": {"Sn81–F114": 1.95, "O116–H115": 0.98, "O78–H117": 1.07, "F114–H115": 1.66, "O116–H117": 1.45, "Sn81–O78": 2.17}, "stiff_vibrations_per_cm": [1442, 1581, 2089, 3498, 3626, 3728], "bonded_neighbours_Å": {"O78": "H117 1.07, Si54 1.67, Sn81 2.17", "Sn81": "F114 1.95, F112 1.95, F111 1.97, O57 1.95, O78 2.17, O85 2.22", "F114": "Sn81 1.95", "H115": "O116 0.98", "O116": "H118 0.97, H115 0.98", "H117": "O78 1.07"}, "bader_charges_e": {"O78": -1.48, "Sn81": 2.7, "F114": -0.73, "H115": 0.68, "O116": -1.29, "H117": 0.68}, "gap_eV": {"r²SCAN+rVV10": 5.45, "HSE06-D3(BJ)": 6.66}, "dipole_e_Å": -0.31}, {"state": "the surface after the step", "is": "a minimum", "lengths_Å": {"Sn81–F114": 1.93, "O78–H117": 0.97, "Sn81–O78": 2.22}, "stiff_vibrations_per_cm": [3621, 3630], "bonded_neighbours_Å": {"O78": "H117 0.97, Si54 1.68, Sn81 2.22", "Sn81": "F114 1.93, F112 1.95, F111 1.97, O57 1.96, O85 2.21, O78 2.22", "F114": "Sn81 1.93", "H117": "O78 0.97"}, "bader_charges_e": {"O78": -1.47, "Sn81": 2.7, "F114": -0.72, "H117": 0.7}, "gap_eV": {"r²SCAN+rVV10": 5.45, "HSE06-D3(BJ)": 6.66}, "band_edges_from_the_vacuum_eV": {"r²SCAN+rVV10": {"highest_filled": -8.43, "lowest_empty": -2.98}, "HSE06-D3(BJ)": {"highest_filled": -9.37, "lowest_empty": -2.71}}, "dipole_e_Å": -0.46}, {"state": "the leaving gas", "is": "a molecule of H₂O", "lengths_Å": {"O116–H115": 0.96}, "stiff_vibrations_per_cm": [1635, 3781, 3884], "bonded_neighbours_Å": {"H115": "O116 0.96", "O116": "H118 0.96, H115 0.96"}, "bader_charges_e": {"H115": 0.62, "O116": -1.24}, "homo_lumo_gap_eV": {"r²SCAN+rVV10": 7.2, "HSE06-D3(BJ)": 7.96}}]}, "structures": {"about": "Positions in Å of the reacting groups and the atoms that hold them, with the vacuum along +z. The minima and saddles are r²SCAN+rVV10's. The slab is periodic in its plane, so two bonded atoms may be printed a cell apart.", "the path's start": "Si54 4.70 0.30 11.32; O57 7.27 -1.82 11.76; O78 5.75 0.45 12.53; Sn81 7.01 -0.80 13.42; O85 8.72 0.52 12.95; F111 5.81 -2.11 14.28; F112 8.53 -1.49 14.46; F114 6.80 0.41 15.06; H115 6.17 1.50 15.17; O116 5.59 2.41 15.27; H117 5.86 3.02 14.55; H118 4.64 2.17 14.99", "the saddle": "Si54 4.82 0.30 11.35; O57 7.32 -1.90 11.80; O78 5.97 0.43 12.53; Sn81 7.16 -1.02 13.54; O85 8.82 0.34 12.96; F111 5.82 -2.28 14.24; F112 8.68 -1.79 14.50; F114 6.84 0.07 15.15; H115 6.73 1.60 14.80; O116 6.66 2.21 14.02; H117 6.25 1.42 13.18; H118 5.96 2.87 14.15", "the path's end": "Si54 4.81 0.29 11.35; O57 7.35 -1.90 11.82; O78 6.00 0.40 12.52; Sn81 7.22 -1.06 13.58; O85 8.86 0.30 12.96; F111 5.85 -2.30 14.25; F112 8.74 -1.84 14.52; F114 6.89 0.04 15.15; H115 6.84 1.66 14.80; O116 6.76 2.24 14.02; H117 6.23 1.29 13.06; H118 6.08 2.91 14.19"}, "notes_on_the_results": {"doubts": ["At the path's start F114–H115 parted already. No saddle was located for that, and one may lie higher.", "One of the potential's lowest adsorbed complexes reacted as DFT relaxed it, by this step or another, so there may be a way with no barrier."]}, "run_times": ["r²SCAN+rVV10 relaxation in VASP, with the learned potential PET-MAD choosing the steps (111 atoms): 1,037 s on 16 vCPUs (AMD EPYC).", "r²SCAN+rVV10 single point in VASP, after a rough start in RPBE, 23 runs (111 to 118 atoms): 220 to 445 s each on 32 vCPUs (AMD EPYC, Intel Xeon).", "search for the lowest product with the learned potential PET-MAD and D3(BJ), 6 runs (113 to 118 atoms): 229 to 759 s each on 16 vCPUs (AMD EPYC, Intel Xeon).", "r²SCAN+rVV10 relaxation in VASP, with the learned potential PET-MAD choosing the steps, 21 runs (111 to 118 atoms): 260 to 2,113 s each on 32 vCPUs (AMD EPYC, Intel Xeon).", "r²SCAN+rVV10 relaxation of a molecule in VASP, with the learned potential PET-MAD choosing the steps, 3 runs (2 to 3 atoms): 79 to 112 s each on 8 vCPUs (AMD EPYC).", "r²SCAN+rVV10 single point of a molecule in VASP, after a rough start in RPBE, 3 runs (2 to 3 atoms): 91 to 114 s each on 8 vCPUs (AMD EPYC).", "relaxations with the learned potential PET-MAD and D3(BJ) (113 atoms): 562 s on 8 vCPUs (AMD EPYC).", "search for the step's paths with the learned potential PET-MAD and D3(BJ) (118 atoms): 4,913 s on 16 vCPUs (Intel Xeon).", "starts for a second search with the learned potential PET-MAD and D3(BJ) (118 atoms): 568 s on 8 vCPUs (AMD EPYC).", "searches for saddles and their ends with a learned potential, and not DFT (118 atoms): 146 s on one shared H100.", "single points on a second search's paths with the learned potential PET-MAD and D3(BJ) (118 atoms): 329 s on 4 vCPUs (AMD EPYC).", "r²SCAN+rVV10 search for saddles and their ends in VASP, with the learned potential PET-MAD choosing the steps (118 atoms): 6,362 s on 32 vCPUs (AMD EPYC).", "first guesses at the step's saddles with the learned potential PET-MAD and D3(BJ) (115 atoms): 452 s on 16 vCPUs (AMD EPYC).", "relaxations with a learned potential, and not DFT (115 atoms): 24 s on one shared H100.", "checks of the proposed structures with the learned potential PET-MAD and D3(BJ) (115 atoms): 21 s on 8 vCPUs (Intel Xeon).", "rev-vdW-DF2 single point of a molecule in VASP, after a rough start in RPBE, 3 runs (2 to 3 atoms): 28 to 38 s each on 8 vCPUs (AMD EPYC, Intel Xeon).", "RPBE single point of a molecule in VASP, after a rough start in RPBE, 3 runs (2 to 3 atoms): 17 to 20 s each on 8 vCPUs (AMD EPYC, Intel Xeon).", "HSE06-D3(BJ) single point of a molecule in VASP, after a rough start in RPBE, 3 runs (2 to 3 atoms): 23 to 30 s each on 8 vCPUs (AMD EPYC, Intel Xeon).", "rev-vdW-DF2 single point in VASP, after a rough start in RPBE, 7 runs (113 to 118 atoms): 133 to 245 s each on 16 vCPUs (AMD EPYC).", "RPBE single point in VASP, after a rough start in RPBE, 7 runs (113 to 118 atoms): 141 to 235 s each on 16 vCPUs (AMD EPYC, Intel Xeon).", "HSE06-D3(BJ) single point in VASP, after a rough start in RPBE, 7 runs (113 to 118 atoms): 261 to 439 s each on 32 vCPUs (AMD EPYC, Intel Xeon).", "r²SCAN+rVV10 force constants by finite differences in VASP, 7 runs (113 to 118 atoms): 4,518 to 19,242 s each on 32 vCPUs (AMD EPYC, Intel Xeon).", "r²SCAN+rVV10 force constants by finite differences in VASP, 3 runs (2 to 3 atoms): 263 to 425 s each on 8 vCPUs (AMD EPYC, Intel Xeon).", "search for adsorbed complexes with the learned potential PET-MAD and D3(BJ), 2 runs (118 atoms): 979 to 1,069 s each on 16 vCPUs (AMD EPYC)."]}